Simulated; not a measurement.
{"series": "cyclo[C(CH2CH3)(SiCl2)CHCHCHCH]*, on the clean faces of conductors", "what_changes": "the face", "about": "These values are gathered from the members' own records, and the series may have further members that aren't given here. A pair of members is compared in the methods that have both. The methods disagree on it if two put it in opposite orders, each by more than any stated margin, and it's otherwise too close to tell if one is within that margin. Signs are counted likewise. A percentage is null where the mean size is within the margin. Agreement between methods doesn't show that they're right.", "quantities": [{"quantity": "the energy of 7 CH4(g) + SiH4(g) + 2 HCl(g) → cyclo[C(CH2CH3)(SiCl2)CHCHCHCH]* + 12.5 H2(g), in eV", "methods_and_checks": ["Plane-wave PAW DFT. rev-vdW-DF2 made the structures and vibrations, from starts that learned potentials proposed, and r²SCAN+rVV10, optB88-vdW and RPBE are single points on those structures. optB88-vdW is close kin to rev-vdW-DF2, so their agreement shows little, and RPBE has no dispersion, so it binds large fragments too weakly. A star marks what is adsorbed. Each fragment is alone in its cell on a clean face, where a film that grows is crowded and rough. Energies are electronic, with no zero-point energy unless they say so. Against 9 binding energies of H, O and small molecules on Ru, Rh and Ir, derived from measurements, the mean absolute error was 0.33 eV (29% of the mean size) in rev-vdW-DF2, 0.49 (43%) in r²SCAN+rVV10, 0.33 (29%) in optB88-vdW and 0.29 (25%) in RPBE. In rev-vdW-DF2, all of them were too strong. RPBE's error is mostly that of NH₃ and two alkanes, which it binds too weakly or not at all. In rev-vdW-DF2, 7 differences between them of over 0.2 eV (0.61 on average) were 25% off, and 100% had the right sign. So rev-vdW-DF2 missed our pass mark (0.2 eV and 25%, with differences under 50% off and 85% right in sign). Trends between faces are barely tested. No measured case had a halogen, a precursor or a large ligand, or was on Mo or a compound."], "members": [{"member": "CoSi₂(110)", "rev-vdW-DF2": 3.57, "r²SCAN+rVV10": 4.09, "optB88-vdW": 3.62, "RPBE": 6.79}, {"member": "CoSi₂(111)", "rev-vdW-DF2": 4.06, "r²SCAN+rVV10": 4.5, "optB88-vdW": 4.18, "RPBE": 7.36}, {"member": "CsCl-type RuSi(110)", "rev-vdW-DF2": 3.3, "r²SCAN+rVV10": 4.06, "optB88-vdW": 3.39, "RPBE": 6.79}, {"member": "IrSi(011)", "rev-vdW-DF2": 2.4, "r²SCAN+rVV10": 2.8, "optB88-vdW": 2.49, "RPBE": 5.86}, {"member": "NiSi(010)", "rev-vdW-DF2": 2.61, "r²SCAN+rVV10": 3.17, "optB88-vdW": 2.62, "RPBE": 5.83}, {"member": "NiSi(111)", "rev-vdW-DF2": 3.18, "r²SCAN+rVV10": 3.82, "optB88-vdW": 3.09, "RPBE": 6.14}, {"member": "NiSi₂(111)", "rev-vdW-DF2": 4.09, "r²SCAN+rVV10": 4.75, "optB88-vdW": 3.92, "RPBE": 7.05}, {"member": "δ-Ni₂Si(100)", "rev-vdW-DF2": 2.6, "r²SCAN+rVV10": 3.19, "optB88-vdW": 2.64, "RPBE": 5.81}], "agreement": {"margin": 0.05, "all methods but RPBE": {"on_each_member's_sign": {"agree": 8, "disagree": 0}, "on_each_pair's_order": {"agree": 25, "disagree": 1, "too_close_to_tell": 2}}, "all methods": {"on_each_member's_sign": {"agree": 8, "disagree": 0}, "on_each_pair's_order": {"agree": 23, "disagree": 1, "too_close_to_tell": 4}}, "r²SCAN+rVV10 against rev-vdW-DF2": {"on_each_member's_sign": {"agree": 8, "disagree": 0}, "on_each_pair's_order": {"agree": 25, "disagree": 0, "too_close_to_tell": 3}, "mean_difference": 0.571, "mean_absolute_difference_as_percent_of_the_mean_size": 17.7, "mean_absolute_difference_in_changes_between_members_as_percent_of_their_mean_size": 18.1}, "optB88-vdW against rev-vdW-DF2": {"on_each_member's_sign": {"agree": 8, "disagree": 0}, "on_each_pair's_order": {"agree": 26, "disagree": 0, "too_close_to_tell": 2}, "mean_difference": 0.0175, "mean_absolute_difference_as_percent_of_the_mean_size": 2.6, "mean_absolute_difference_in_changes_between_members_as_percent_of_their_mean_size": 14.4}, "RPBE against rev-vdW-DF2": {"on_each_member's_sign": {"agree": 8, "disagree": 0}, "on_each_pair's_order": {"agree": 23, "disagree": 0, "too_close_to_tell": 5}, "mean_difference": 3.23, "mean_absolute_difference_as_percent_of_the_mean_size": 100.0, "mean_absolute_difference_in_changes_between_members_as_percent_of_their_mean_size": 29.3}}}]}